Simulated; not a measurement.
{"formula": "La4Ni2Sn5", "space_group": "C2/m", "property": "electric field gradients and quadrupole couplings", "method": {"name": "r²SCAN", "program": "our DFT code", "known_error": "In our tests on 74 crystals, 83 quadrupole couplings of various elements lay typically 10% from the measured ones, and within 25% four times in five, though small ones can be far off."}, "notes": ["The gradients are for atoms at rest. Vzz is the tensor's principal value of largest size. A coupling is the size of eQVzz/h, for the isotope's tabulated quadrupole moment Q (Stone, IAEA, INDC(NDS)-0833, 2021). A site's number counts its element's sites in the structure's order.", "Spin–orbit coupling is left out, which can move the gradients at and beside Sn. In our tests it moved some heavy elements' by next to nothing, and Bi's in Bi₂Se₃ by over half.", "The gradient at Ni is less sure than the known error says. In our repeats of gradients over 0.3 × 10²¹ V/m² that passed our other checks, our DFT code's and VASP's sizes differed by over a quarter at 17 of 48 sites of Ni and 12 of 44 of Ir, against 4% of all others."], "caution": "Some of these results are doubtful; see the notes after them.", "structure": {"cell": {"a": 14.509, "b": 4.628, "c": 11.142, "beta": 129.49}, "sites": [["La", "4i", 0.0615, 0, 0.7216], ["La", "4i", 0.3352, 0, 0.7185], ["Ni", "4i", 0.2276, 0, 0.1338], ["Sn", "2a", 0, 0, 0], ["Sn", "4i", 0.3469, 0, 0.0226], ["Sn", "4i", 0.3723, 0, 0.4398]], "relaxed_in": "r²SCAN", "starting_structure": "a guess, made by putting other elements into another crystal's structure, and relaxing or resizing it with learned potentials"}, "values": {"sites": {"La1": {"Vzz_1e21_V_per_m2": 7.56, "asymmetry": 0.16, "Vzz_axis": "at 70° to its shortest bond (to Sn)", "isotope": "139La", "quadrupole_coupling_size_MHz": 37.7, "highest_NQR_line_MHz": 8.05}, "La2": {"Vzz_1e21_V_per_m2": -3.07, "asymmetry": 0.08, "Vzz_axis": "at 36° to its shortest bond (to Sn)", "isotope": "139La", "quadrupole_coupling_size_MHz": 15.3, "highest_NQR_line_MHz": 3.28}, "Ni": {"Vzz_1e21_V_per_m2": -1.9, "asymmetry": 0.57, "isotope": "61Ni", "quadrupole_coupling_size_MHz": 7.45, "highest_NQR_line_MHz": 3.92}, "Sn1": {"Vzz_1e21_V_per_m2": -20.5, "asymmetry": 0.12}, "Sn2": {"Vzz_1e21_V_per_m2": -19.2, "asymmetry": 0.41}, "Sn3": {"Vzz_1e21_V_per_m2": 15.7, "asymmetry": 0.21}}}, "ground_state": {"method": "r²SCAN", "program": "our DFT code", "energy_above_hull_meV_per_atom": 0, "magnetic_order": "none"}, "notes_on_the_results": {"notes": ["At Ni, Sn1, Sn2 and Sn3, a coarser mesh of k-points may change the gradient by up to a quarter, or by 0.04 × 10²¹ V/m² where it is small."]}, "run_times": {"this_property": ["Our DFT code, r²SCAN single point with electric field gradients, 2 runs (11 atoms): 20 s (375 k-points) and 41 s (756 k-points) on 16 vCPUs (AMD EPYC)."]}}